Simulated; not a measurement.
{"formula": "C7H3N3O4", "space_group": "Pbcn", "property": "spin–orbit splittings at the band edges", "method": {"name": "r²SCAN with spin–orbit coupling", "program": "dft", "known_error": "In our tests on 11 semiconductors with no atom heavier than tellurium, r²SCAN's split-off energies were typically 5% under the measured ones (in Carrier and Wei, arXiv:cond-mat/0403409), while its gaps are usually too narrow, and its spin splittings have had only one test against measurement (Sakano et al., arXiv:1205.3005)."}, "notes": ["The bands, and so the gap, were made self-consistent with spin–orbit coupling, with no atom moved.", "The crystal has an inversion, which with time reversal keeps every level twofold, so no band's spins are split.", "Coordinates of k are in the reciprocal axes of the conventional cell.", "The remaining notes are on the crystal's structure and ground state.", "In a crystal of molecules, the gap in r²SCAN+rVV10 was typically 35 to 45% narrower than by G₀W₀ in our tests."], "values": {"r²SCAN_gap_without_the_coupling_eV": 2.58, "r²SCAN_gap_with_the_coupling_eV": 2.58, "valence_top_at": "zone-boundary point k = (0, 0.5, 0)", "conduction_bottom_at": "near k = (0, 0, 0.21)", "valence_spin_splitting_meV": 0, "valence_spin_splitting_coefficient_α_eV_Å": 0, "conduction_spin_splitting_meV": 0, "conduction_spin_splitting_coefficient_α_eV_Å": 0}, "structure": {"cell": {"a": 12.772, "b": 8.985, "c": 6.173}, "sites": [["C", "4c", 0, 0.0244, 0.25], ["C", "4c", 0, 0.5518, 0.25], ["C", "4c", 0, 0.8663, 0.25], ["C", "8d", 0.0916, 0.2168, 0.7191], ["C", "8d", 0.0931, 0.3707, 0.7237], ["H", "4c", 0, 0.4312, 0.25], ["H", "8d", 0.1668, 0.4277, 0.6991], ["O", "8d", 0.1864, 0.025, 0.5693], ["O", "8d", 0.2288, 0.2999, 0.2352], ["N", "4c", 0, 0.153, 0.25], ["N", "8d", 0.1905, 0.1415, 0.6721]], "relaxed_in": "r²SCAN+rVV10", "starting_structure": "a measured one from the Crystallography Open Database"}, "ground_state": {"method": "r²SCAN+rVV10", "program": "dft", "energy_above_hull_meV_per_atom": 638, "magnetic_order": "none"}, "notes_on_the_results": {"notes": ["Without the coupling, neither edge is a threefold level that lies clear of the other bands, so no split-off energy is given.", "The remaining notes are on the crystal's structure and ground state.", "Its volume ends 8% smaller than in the measured structure from which it began. The calculation leaves out thermal and zero-point expansion."]}, "run_times": {"this_property": ["r²SCAN single point (68 atoms, 12 k-points): 33 s on 4 vCPUs (Intel Xeon).", "r²SCAN single point (68 atoms, 60 k-points): 28 s on 16 vCPUs (Intel Xeon).", "r²SCAN single point with band energies, 3 runs (68 atoms, 12 k-points): from 19 s (bands at 7 k-points) to 28 s (bands at 37 k-points) on 16 vCPUs (Intel Xeon), summing to 72 s.", "r²SCAN+SOC single point with band energies (68 atoms, 12 k-points, with a search for the band edges over many further k-points): 60 s on 16 vCPUs (Intel Xeon).", "Together these used 45 vCPU-minutes."]}}